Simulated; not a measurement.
{"formula": "CoSbTe", "space_group": "P2_13", "property": "relaxed structure and formation energy", "method": {"name": "r²SCAN", "program": "dft", "known_error": "On compounds other than oxides and halides in our tests, it missed measured formation enthalpies by 0.06 eV per atom and volumes by 1.6% on average. Its competing phases and elements may have used any of our builds. Put on one zero, their energies agreed within 0.13 meV per atom in nine of ten, but about one magnetic run in fifty ended in another state."}, "notes": ["A learned potential took the relaxation's first steps, and DFT finished it. No distortion of lower symmetry was looked for, except any that an order of spins or orbitals brings, so the crystal may be unstable against one.", "The values with spin–orbit coupling rest on a further run, with no atom moved. All the others leave it out.", "The hull is built from a list of measured and predicted phases of these elements, in the same method. Most of those were relaxed by a learned potential and then loosely by DFT, which in a few left the potential's cell as it was.", "In our tests the cohesive energies of 22 transition metals missed by 0.4 eV per atom on average, and a compound carries its elements' errors in proportion."], "caution": "Some of these results are doubtful; see the notes after them.", "structure": {"cell": {"a": 6.25}, "sites": [["Co", "4a", 0.2501, 0.2501, 0.2501], ["Sb", "4a", 0.6192, 0.6192, 0.6192], ["Te", "4a", 0.8797, 0.8797, 0.8797]], "relaxed_in": "r²SCAN", "before_relaxation": {"source": "a calculated one from the Alexandria database", "space_group": "P2_13", "cell": {"a": 6.269}, "sites": [["Co", "4a", 0.2504, 0.2504, 0.2504], ["Sb", "4a", 0.6182, 0.6182, 0.6182], ["Te", "4a", 0.8813, 0.8813, 0.8813]]}}, "values": {"formation_energy_eV_per_atom": -0.137, "energy_above_hull_meV_per_atom": 43, "cohesive_energy_eV_per_atom": 3.32, "band_gap_eV": 0.48, "gap_is_direct": false, "least_direct_gap_eV": 0.57, "density_g_per_cm3": 8.39, "volume_Å3_per_atom": 20.34, "magnetic_order": "none", "formation_energy_with_spin_orbit_eV_per_atom": -0.13, "band_gap_with_spin_orbit_eV": 0.47, "least_direct_gap_with_spin_orbit_eV": 0.54, "dimensions_of_bonding": 3, "is_polar": false, "nearest_neighbours_Å": {"Co–Sb": 2.58, "Co–Te": 2.58}, "neighbours": {"Co": "3 Sb at 2.58 Å and 3 Te at 2.58 Å", "Sb": "3 Co at 2.58 Å and 1 Te at 2.82 Å [6 more Te at 3.46 to 3.47 Å]", "Te": "3 Co at 2.58 Å and 1 Sb at 2.82 Å"}, "shortest_distances_of_other_pairs_Å": {"Sb–Sb": 3.83}, "lowest_mixture_of_other_formulas": [{"formula": "Co4Sb3Te5", "space_group": "Pm", "share_of_atoms": 0.8, "formation_energy_eV_per_atom": -0.167, "structure_is_from": "our own calculations"}, {"formula": "CoSb3", "space_group": "Im-3", "share_of_atoms": 0.178, "formation_energy_eV_per_atom": -0.142, "structure_is_from": "the Materials Project"}, {"formula": "Co", "share_of_atoms": 0.022}], "energy_above_that_mixture_meV_per_atom": 22}, "measured": ["Measured on CoSbTe (marcasite type, Pnnm): density 8.11 g/cm³ (298 K, X-ray density)."], "notes_on_the_results": {"notes": ["With a gap as narrow as this crystal's, r²SCAN can put the wrong valley lowest, as it does in Ge.", "Through its 3 Te, Co shares corners with 6 Co (Co–Te–Co 118°). That count leaves out Sb.", "The formation energy is relative to ferromagnetic fcc Co (lower in r²SCAN than its usual form), rhombohedral Sb and trigonal Te.", "The crystal lies 43 meV per atom above another structure of this formula, one built by analogy with a form of FeSbTe, in space group P2_1/c. That structure has a formation energy of −0.179 eV per atom and 20.9 Å³ per atom, and is listed with 12 atoms in its primitive cell. On its own mesh of k-points, that structure's gap is zero in r²SCAN.", "No moments survive from a start with parallel spins.", "The band gap is indirect, from a point near k = (0.3, 0.29, 0) to a point near k = (0.06, 0, 0). The least direct gap lies at a point near k = (0.2, 0, 0). Here k is in the reciprocal axes of the conventional cell.", "Without spin–orbit coupling, a narrow gap in r²SCAN of a compound of Sb, Te, Hg or Tl can be too wide as well as too narrow."]}, "run_times": {"relaxation_and_ground_state": ["The learned potential PET-OMat, first guess at the structure, which DFT may not use (12 atoms): 7 s on 4 vCPUs (AMD EPYC).", "r²SCAN single point, 4 runs (12 atoms): from 7 s (54 k-points) to 18 s (250 k-points) on 4 vCPUs (AMD EPYC), summing to 54 s.", "r²SCAN relaxation (12 atoms, 5×5×5 k-mesh, 6 steps): 22 s on 4 vCPUs (Intel Xeon).", "r²SCAN single point with band energies, 3 runs (12 atoms, 5×5×5 k-mesh): from 10 s (bands at 7 k-points) to 19 s (bands at 26 k-points) on 4 vCPUs (AMD EPYC), summing to 47 s.", "r²SCAN+SOC single point with band energies, 2 runs (12 atoms, 54 k-points, bands at 12 k-points): 13 to 14 s each on 16 vCPUs (AMD EPYC).", "Together these used 16 vCPU-minutes."]}}